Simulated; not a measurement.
{"formula": "Ra3Y2Cu2PtO10", "space_group": "C2/m", "property": "refractive index and optical absorption", "method": {"name": "r²SCAN by independent particles, moved to HSE06's gap, without excitons, local fields, phonons or spin–orbit coupling", "program": "dft", "known_error": "We have no test on magnets, and in our tests on 54 other crystals with direct gaps over 1.2 eV, it missed the refractive index measured below the gap by 3% on average."}, "notes": ["The onsets share the error of HSE06's gap. In our tests on nine magnetic oxides of copper, HSE06's gap was always wider than the measured one, by 1.4 eV on average.", "The remaining notes are on the crystal's structure and ground state.", "Nearly all the compounds of Ra from which the hull is built are copies of like elements' compounds, so a missing competing phase is likelier than usual.", "r²SCAN can choose the wrong magnetic order, or give one to a crystal that really has none."], "caution": "Some of these results are doubtful; see the notes after them.", "structure": {"cell": {"a": 12.655, "b": 5.926, "c": 7.431, "beta": 105.31}, "sites": [["Ra", "2a", 0, 0, 0], ["Ra", "4i", 0.1527, 0, 0.5382], ["Y", "4i", 0.3109, 0, 0.1251], ["Cu", "4i", 0.4086, 0, 0.7975], ["Pt", "2d", 0, 0.5, 0.5], ["O", "4i", 0.3356, 0, 0.4478], ["O", "8j", 0.0159, 0.2869, 0.7196], ["O", "8j", 0.1852, 0.2739, 0.1291]], "relaxed_in": "r²SCAN", "starting_structure": "a guess, made by putting other elements into another crystal's structure, with its cell estimated from like compounds, by learned potentials and a fit to DFT's volumes"}, "values": {"refractive_index_at_long_wavelengths": 2.07, "electronic_permittivity": 4.28, "refractive_index_at_589_nm": 2.12, "refractive_index_at_589_nm_by_polarisation": {"at 48° from c": 2.07, "along b": 2.08, "at 33° from a": 2.22}, "birefringence_at_long_wavelengths": 0.117, "birefringence_at_589_nm": 0.147, "abbe_number": 26, "onset_of_direct_absorption_at_1_per_μm_eV": 3.41, "onset_above_band_gap_eV": 0.08, "onset_of_direct_absorption_at_10_per_μm_eV": 3.46, "direct_absorption_at_589_nm_per_μm": 0, "efficiency_of_an_ideal_solar_cell_0.5_μm_thick_by_direct_absorption_percent": 1.5}, "ground_state": {"method": "r²SCAN", "program": "dft", "energy_above_hull_meV_per_atom": 0, "magnetic_order": "antiferromagnetic"}, "notes_on_the_results": {"notes": ["Every transition is moved up by 1.90 eV, which makes the least direct gap 3.41 eV, as in HSE06. The band gap in HSE06 is 3.33 eV, and without phonons nothing is absorbed between the two.", "The transition across r²SCAN's least direct gap, at Γ, is weak: its Kane energy 2|p|²/m is 0.08 eV, as a mean over polarisations. No transition at that point up to 3.0 eV higher has a mean Kane energy of 1 eV. But absorption is strong just above that gap, so the transition across the least direct gap doesn't describe the edge.", "The polarisations' onsets lie close together: their spread, from where one reaches 1 per μm to where all do, is 0.05 eV.", "Up to 10 eV, the mean ε₂, smoothed by 0.1 eV, has peaks of 0.82 at 3.5 eV, 4.7 at 7.0 eV and 4.4 at 8.4 eV.", "The shift exceeds the gap that it corrects, so the strength of the absorption near the edge is uncertain. Where that absorption is strong, the index is uncertain too, even at long wavelengths. In a magnet one shift for all transitions is crude, and those within an ion's own shell, which colour many such crystals, are missing. If p, d or f levels of Pt form a band edge, spin–orbit coupling mixes them, which can brighten a weak or forbidden transition, though not one that parity forbids.", "The remaining notes are on the crystal's structure and ground state.", "Without a U, the gap in r²SCAN of a compound with moments on an open d shell can be several times too narrow."]}, "run_times": {"this_property": ["HSE06 single point with band energies (18 atoms, 30 k-points, bands at 5 k-points, spin-polarised): 60 s on 32 vCPUs (Intel Xeon).", "r²SCAN single point with independent-particle optics, 2 runs (18 atoms, 162 k-points, spin-polarised): 2.6 min (1 k-point for the optics, 57 empty bands) and 13 min (87 empty bands, k·p interpolation between the k-points) on 16 vCPUs (Intel Xeon).", "Together these used 4.8 vCPU-hours."]}}